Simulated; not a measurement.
{"formula": "Y2Ir4Ga3Al", "space_group": "P-4m2", "property": "plasma frequency and Fermi velocity", "method": {"name": "r²SCAN", "program": "The DFT code and BoltzTraP2 26.3.1", "known_error": "In our tests on 28 metals, its plasma frequencies missed the measured ones by 13% in the median and were mostly too high, most of all in the magnets Fe and FeSn, at 1.7 and 2.6 times the measured."}, "notes": ["BoltzTraP2 interpolated the bands from 126 irreducible k-points. The sums over the Fermi surface are at 300 K, without spin–orbit coupling. The plasma frequency is Drude's, unscreened. All electrons are taken to have one mean free path λ, which isn't calculated. Correlations that make electrons heavier are left out."], "values": {"plasma_frequency_eV": 4.19, "rms_fermi_velocity_1e5_m_per_s": 5.47, "resistivity_times_mean_free_path_1e-16_ohm_m2": 15.9, "lowest_plasma_frequency_eV": 3.57, "highest_plasma_frequency_eV": 4.47, "resistivity_times_mean_free_path_along_best_axis_1e-16_ohm_m2": 13.7, "resistivity_times_mean_free_path_along_worst_axis_1e-16_ohm_m2": 23.1}, "structure": {"cell": {"a": 4.194, "c": 10.181}, "sites": [["Y", "2g", 0, 0.5, 0.2334], ["Ir", "1a", 0, 0, 0], ["Ir", "1b", 0.5, 0.5, 0], ["Ir", "2g", 0, 0.5, 0.6323], ["Ga", "1c", 0.5, 0.5, 0.5], ["Ga", "2g", 0, 0.5, 0.8722], ["Al", "1d", 0, 0, 0.5]], "relaxed_in": "r²SCAN", "starting_structure": "a calculated one from the Alexandria database"}, "ground_state": {"method": "r²SCAN", "program": "dft", "energy_above_hull_meV_per_atom": 49, "magnetic_order": "none"}, "notes_on_the_results": {"notes": ["The plasma frequency is 4.47 eV in the ab plane and 3.57 along c, with a root mean square of 4.19. On their own k-mesh, these sums have 0.40 states per eV and atom at the Fermi level.", "The resistivity times λ is 13.7 × 10⁻¹⁶ Ω m² in the ab plane and 23.1 along c, with a harmonic mean of 15.9."]}, "run_times": {"this_property": ["r²SCAN single point with band energies (10 atoms, 256 k-points, bands at 50 k-points): 24 s on 4 vCPUs (AMD EPYC).", "r²SCAN single point with band energies, 2 runs (10 atoms, 256 k-points): 17 s (bands at 126 k-points) and 29 s (bands at 320 k-points) on 16 vCPUs.", "BoltzTraP2, band interpolation and Boltzmann transport, 2 runs (10 atoms, 10 bands): 6 s (50 irreducible k-points) and 6 s (126 irreducible k-points) on 4 vCPUs (AMD EPYC).", "Together these used 15 vCPU-minutes."]}}